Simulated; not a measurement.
{"formula": "NaTlPb2Cl6", "space_group": "R3", "property": "Bader charges", "method": {"name": "r²SCAN+rVV10, with Bader's analysis of the density", "program": "our DFT code", "known_error": "In our tests on over 100 crystals, our DFT code's and VASP's mean charges of an element differed by 0.01 e in the median, and by about 0.3 e at most, in perchlorates, where our DFT code's match a calculation with all the electrons."}, "notes": ["A Bader charge is not an oxidation state: in a salt it's usually smaller, and in an alloy it also counts how the atoms share the space.", "Our own script averages the atoms' charges, and gives any maximum of the density on a bond between two like atoms of a non-metal or metalloid to those atoms.", "The values leave out spin–orbit coupling.", "The remaining notes are on the crystal's structure and ground state.", "Without spin–orbit coupling, the gap in r²SCAN+rVV10 of a halide of Tl or Pb is typically about 10% too narrow.", "With spin–orbit coupling a gap in r²SCAN+rVV10 is usually too narrow, so it needn't be nearer the real one than the gap without."], "values": {"mean_charges_e": {"Na": 0.89, "Tl": 0.75, "Pb": 1.34, "Cl": -0.72}, "mean_basin_volumes_Å3": {"Na": 9.8, "Tl": 33.2, "Pb": 24.9, "Cl": 34.7}}, "structure": {"cell": {"a": 7.502, "c": 18.803}, "sites": [["Na", "3a", 0, 0, 0], ["Tl", "3a", 0, 0, 0.4798], ["Pb", "3a", 0, 0, 0.2081], ["Pb", "3a", 0, 0, 0.697], ["Cl", "9b", 0.0229, 0.3693, 0.2703], ["Cl", "9b", 0.0832, 0.7149, 0.7718]], "relaxed_in": "r²SCAN+rVV10", "starting_structure": "a calculated one from the Alexandria database"}, "ground_state": {"method": "r²SCAN+rVV10", "program": "our DFT code", "energy_above_hull_meV_per_atom": 72, "magnetic_order": "none"}, "run_times": {"this_property": ["Our DFT code, r²SCAN+rVV10 single point with Bader charges (10 atoms, 5×5×5 k-mesh): 34 s on 4 vCPUs (Intel Xeon)."]}}